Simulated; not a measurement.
{"formula": "SrScO(AsO4)", "space_group": "C2/c", "property": "large polarons", "method": {"name": "r²SCAN, by Fröhlich's model and Feynman's solution of it, from the band masses, the Born charges and the vibrations at Γ", "program": "dft", "known_error": "In our tests on six simple semiconductors and halides, the electrons' coupling lay within 20% of the value that follows from measurements in five (listed by Devreese, arXiv:cond-mat/0004497) and was half of it in CuCl (whose measured phonon we took from memory), and holes, edges of d or f bands and compounds of Pb, Bi or Po weren't tested."}, "notes": ["Spin–orbit coupling is left out. Where an edge is made of the levels of As, other than s levels, it can change that carrier's mass severalfold, and the other values change with the mass.", "Masses are in electron masses, at the polar phonons' energy from each band edge, and α is the Fröhlich coupling. The model leaves out short-range forces, which can trap a carrier whatever its α.", "Here k is in the reciprocal vectors of the cell that is given.", "The remaining notes are on the crystal's structure and ground state.", "The gap in r²SCAN is typically 20 to 30% too narrow, by our tests."], "caution": "Some of these results are doubtful; see the notes after them.", "values": {"electron_frohlich_coupling": 2.49, "electron_polaron_binding_meV": 155, "electron_polaron_mass_m_e": 0.85, "hole_frohlich_coupling": null, "hole_polaron_binding_meV": null, "hole_polaron_mass_m_e": null, "mean_longitudinal_polar_phonon_meV": 60}, "structure": {"cell": {"a": 6.966, "b": 9.352, "c": 7.308, "beta": 112.55}, "sites": [["Sr", "4e", 0, 0.3272, 0.25], ["Sc", "4a", 0, 0, 0], ["As", "4e", 0, 0.6804, 0.25], ["O", "4e", 0, 0.0761, 0.25], ["O", "8f", 0.1046, 0.2159, 0.6214], ["O", "8f", 0.1743, 0.4285, 0.9176]], "relaxed_in": "r²SCAN", "starting_structure": "a calculated one from the Alexandria database"}, "ground_state": {"method": "r²SCAN", "program": "dft", "energy_above_hull_meV_per_atom": 30, "magnetic_order": "none"}, "notes_on_the_results": {"notes": ["ε∞ is 3.40 and ε₀ is 13.7, and 1/ε∞ − 1/ε₀, as a mean over directions, is 0.220. The longitudinal polar modes that screen most lie between 31 and 108 meV. One mean stands for them only roughly.", "Electrons, at Γ: the conductivity mass is 0.51, and α uses ⟨√m⟩² = 0.52. Summed over the polar modes, α is 2.49, and with a mean phonon of 60 meV the length √(ħ/2mω) is 11.1 Å. The polaron is bound by 155 meV, and its mass is 0.85.", "Holes, at Γ: the conductivity mass is 1.1, and α uses ⟨√m⟩² = 2.6. Summed over the polar modes, α is 5.55, and with a mean phonon of 60 meV the length √(ħ/2mω) is 5.0 Å. The polaron is bound by 369 meV, and its mass is 100. With the band's anisotropy, the coupling is taken to add to the polaron's mass as α = 9.64 would in a round band. By direction and band, the masses run from about 0.41 to 20 or more, so one mass stands for them only roughly. The polaron's binding and mass are unsure, since so strongly coupled a carrier may well trap itself and hop, which a large polaron's model doesn't describe. None of these numbers for the holes counts as a value, since in r²SCAN another valley at a point near k = (0.01, 0.99, 0), or a flat stretch of the band, lies within 0.05 eV of their edge, and the model leaves that out."]}, "run_times": {"this_property": ["r²SCAN DFPT Γ-point phonons, permittivity and Born charges with their ground state (16 atoms, 45 k-points, further k-points of its own for the field's response): 18 s on 16 vCPUs (AMD EPYC).", "r²SCAN single point with band energies (16 atoms, 45 k-points, bands at 105 k-points): 11 s on 16 vCPUs (Intel Xeon).", "r²SCAN single point with band energies, 3 runs (16 atoms, 45 k-points): from 16 s (bands at 15 k-points) to 20 s (bands at 22 k-points) on 4 vCPUs (Intel Xeon), summing to 53 s.", "Together these used 11 vCPU-minutes."]}}